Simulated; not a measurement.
{"formula": "Cs2KMn3F12", "space_group": "C2/c", "property": "orbital make-up of the electronic states", "method": {"name": "r²SCAN+U (U = 1.7 eV on Mn), with Löwdin's projections of the states", "program": "our DFT code", "known_error": "In our tests on eleven compounds of Cr to Ni, VASP's U, which acts on other orbitals than our DFT code's, gave the d states 1 to 9 points more of the valence edge, in one made the lowest empty state another band's, and moved the d states' centre up by up to 0.4 eV and the anion's p down by up to 0.6 in the five where those were compared, while another choice of orbitals often changes a share by 10 to 60% of itself."}, "notes": ["Our DFT code projects the states on free atoms' orbitals, made orthogonal by Löwdin's method, and our own script averages over energy, so counts and shares are approximate.", "A shell's centre is the mean energy of the middle 80% of its filled states, over all its element's atoms, and its marks are the means around their 10% and 90% points. Its count includes its share of the bonds, so a formally empty shell has one too.", "What a shell has below the lowest energy that is counted, as in the 2s bands of N, O and F, is left out, so its count can be short.", "Energies are from the valence-band top, and states are counted down to −12 eV, or −17 for Cs 5p and K 3p. A shell may have gaps between its marks, so its centre is a mean and needn't be a level. Weight in a distant band can pull a mark far out, and the centre too.", "The U lowers the filled states of the shell that it acts on and raises the empty ones, so these figures depend on its size.", "The shares of the highest filled and the lowest empty state are means over any states that are degenerate with them. Those within 0.3 eV can differ, since a flatter band nearby can outweigh that state.", "The rest of the states lies in shells that aren't named, such as most elements' outer s, or in no orbital, as between the atoms. Most metals' empty p shells aren't projected on, so their neighbours' counts and shares take in part of that weight.", "The empty d shell of Cs isn't projected on, so the other atoms' shares take in part of that weight.", "These states are calculated without spin–orbit coupling, which would split Cs 5p.", "The remaining notes are on the crystal's structure and ground state.", "In our tests on five chlorides and bromides, the gap in r²SCAN with a U was up to 1.5 eV too narrow. We have tested no fluoride, whose gap may be several eV too narrow.", "r²SCAN+U can choose the wrong magnetic order, or give one to a crystal that really has none."], "caution": "The crystal's structure or ground state is in some doubt; see the notes after the results.", "structure": {"cell": {"a": 13.145, "b": 7.61, "c": 12.611, "beta": 108.52}, "sites": [["Cs", "8f", 0.1912, 0.2135, 0.3244], ["K", "4e", 0, 0.7266, 0.25], ["Mn", "4a", 0, 0, 0], ["Mn", "4b", 0, 0.5, 0], ["Mn", "4c", 0.25, 0.25, 0], ["F", "8f", 0.0116, 0.0318, 0.146], ["F", "8f", 0.0519, 0.2327, 0.533], ["F", "8f", 0.0718, 0.4621, 0.1479], ["F", "8f", 0.1246, 0.4474, 0.9616], ["F", "8f", 0.164, 0.0773, 0.0354], ["F", "8f", 0.2015, 0.1842, 0.8526]], "relaxed_in": "r²SCAN+U (U = 1.7 eV on Mn)", "starting_structure": "a calculated one from the Materials Project"}, "values": {"filled_shells": {"Cs 5p": {"electrons_per_atom": 6.0, "centre_eV": -6.31, "lower_mark_eV": -6.6, "upper_mark_eV": -5.0}, "K 3p": {"electrons_per_atom": 6.0, "centre_eV": -11.16, "lower_mark_eV": -11.2, "upper_mark_eV": -11.1}, "Mn 3d": {"electrons_per_atom": 4.8, "centre_eV": -3.66, "lower_mark_eV": -5.9, "upper_mark_eV": -1.1}, "F 2p": {"electrons_per_atom": 5.7, "centre_eV": -3.7, "lower_mark_eV": -5.6, "upper_mark_eV": -2.3}}, "shares_within_0.3_eV_of_the_valence_band_top_percent": {"Mn 3d": 55, "F 2p": 41, "the rest": 4}, "shares_within_0.3_eV_of_the_conduction_band_bottom_percent": {"Mn 3d": 62, "F 2p": 33, "the rest": 4}, "shares_of_the_highest_filled_state_percent": {"Mn 3d": 54, "F 2p": 41, "the rest": 5}, "shares_of_the_lowest_empty_state_percent": {"Mn 3d": 64, "F 2p": 32, "the rest": 5}, "other_spins_edge_below_the_valence_band_top_eV": 2.37, "other_spins_edge_above_the_conduction_band_bottom_eV": 1.84, "top_and_bottom_have_opposite_spins": false}, "ground_state": {"method": "r²SCAN+U", "program": "our DFT code", "energy_above_hull_meV_per_atom": 0, "magnetic_order": "ferromagnetic", "kind_of_order_is_decided_in_this_method": false}, "notes_on_the_results": {"notes": ["The highest energy at which Cs 5p holds most of the states is −6.18 eV, with no empty range between that and the next filled states. The highest energy at which K 3p holds most of the states is −11.13 eV, and the next band begins 4.30 eV above that.", "The remaining notes are on the crystal's structure and ground state.", "The magnetic order is undecided, since the lowest states are too close to rank with confidence.", "The electrons with a U may settle in several states, and this is the lowest that a search found in this cell."]}, "run_times": {"this_property": ["Our DFT code, r²SCAN+U single point with density of states (36 atoms, 48 k-points, 405-point k-mesh for the density of states, spin-polarised): 4.1 min on 16 vCPUs (AMD EPYC)."]}}